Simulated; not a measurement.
{"formula": "C9H8O4S", "space_group": "P-1", "property": "point defect", "of": {"defect": "F on O's site", "site": ["O", "2i", 0.2356, 0.6136, 0.8922]}, "method": {"name": "HSE06 supercell at one k-point, with the atoms held where r²SCAN+rVV10 left them after a search in PBEsol, and corrected for its size", "program": "VASP 6.6.1, with our DFT code for the band gap and the permittivities, and pydefect 0.10.1 for the correction"}, "notes": ["Charges from +1 to −3 were calculated, in a supercell of 88 atoms whose images lie 9.5 Å apart. There, at one mean-value k-point, away from Γ, VASP relaxed 25 defect structures with PBEsol, and then, with r²SCAN+rVV10, the best at each charge that the defect held. A relaxation stops, often at its first step in the second functional, once it is predicted to gain under 4 meV more in the first or 8 meV in the second, and that gain is counted. One that runs out of steps may have up to 50 meV left. The size correction (after Kumagai and Oba) uses a static permittivity of 2.8 to 4.5 by axis. Of three sites it is on the one that is lowest at a charge of +1, by 0.44 and 0.47 eV in PBEsol. Its other charges were started only there, and on another site its levels may differ. Of the four sites that O has, only three were calculated.", "The remaining notes are on the crystal's structure and ground state.", "In a crystal of molecules, the gap in r²SCAN+rVV10 was typically 35 to 45% narrower than by G₀W₀ in our tests."], "caution": "Some of these results are doubtful; see the notes after them.", "values": {"stable_charges": null, "transition_levels": null}, "structure": {"cell": {"a": 4.93, "b": 9.193, "c": 10.487, "alpha": 69.69, "beta": 80.23, "gamma": 78.25}, "sites": [["C", "2i", 0.0872, 0.4215, 0.276], ["C", "2i", 0.0892, 0.2974, 0.7901], ["C", "2i", 0.0874, 0.7147, 0.2957], ["C", "2i", 0.0865, 0.4475, 0.8001], ["C", "2i", 0.2469, 0.9794, 0.8264], ["C", "2i", 0.2593, 0.4361, 0.3607], ["C", "2i", 0.2587, 0.584, 0.369], ["C", "2i", 0.2612, 0.4692, 0.8898], ["C", "2i", 0.3555, 0.9956, 0.6797], ["H", "2i", 0.0314, 0.9586, 0.8485], ["H", "2i", 0.0823, 0.3081, 0.2672], ["H", "2i", 0.102, 0.8265, 0.3043], ["H", "2i", 0.3718, 0.8754, 0.8904], ["H", "2i", 0.3023, 0.9407, 0.5266], ["H", "2i", 0.3931, 0.3339, 0.4188], ["H", "2i", 0.3944, 0.6006, 0.4322], ["H", "2i", 0.3697, 0.6166, 0.9539], ["O", "2i", 0.2136, 0.933, 0.6228], ["O", "2i", 0.2356, 0.6136, 0.8922], ["O", "2i", 0.4204, 0.3594, 0.9597], ["O", "2i", 0.4394, 0.9419, 0.3789], ["S", "2i", 0.307, 0.1321, 0.884]], "relaxed_in": "r²SCAN+rVV10", "starting_structure": "a measured one from the Crystallography Open Database"}, "ground_state": {"method": "r²SCAN+rVV10", "program": "our DFT code", "energy_above_hull_meV_per_atom": 179, "magnetic_order": "none"}, "notes_on_the_results": {"notes": ["VASP then ran HSE06 on four of the defect's structures and on the perfect cell, with the atoms held. Those are the states that were stable in r²SCAN or might become so, and the hybrid hasn't tested any other charge. The valence-band top is the perfect cell's highest level, moved by r²SCAN's step from its k-point to the true top, and the gap of 3.3 eV is HSE06's by our DFT code.", "Its levels in HSE06 aren't settled, since not every run finished soundly.", "Counting from the valence-band top, the study from r²SCAN+rVV10's energies, in the same gap, has (+1/−1) at 1.56 eV.", "These further numbers aren't settled. By HSE06's own states, at +1, −1 and −2, (+1/−1) lies 1.65 eV above the valence-band top.", "The remaining notes are on the crystal's structure and ground state.", "Its volume ends 7% smaller than in the measured structure from which it began. The calculation leaves out thermal and zero-point expansion."], "on_the_method": {"known_error": "Twenty donors' levels were 0.13 eV from measured ones on average, but the eight deeper than 0.1 eV were 0.3 off and the worst 1.2."}}, "run_times": {"this_property": ["Our DFT code, r²SCAN single point, 2 runs (44 atoms): 6 s (24 k-points) and 16 s (96 k-points) on 16 vCPUs (AMD EPYC).", "Our DFT code, r²SCAN single point with band energies, 4 runs (44 atoms): from 10 s (54 k-points, bands at 4 k-points) to 16 s (24 k-points, bands at 46 k-points) on 16 vCPUs, summing to 53 s.", "Our DFT code, HSE06 single point with band energies (44 atoms, 30 k-points, bands at 2 k-points): 2.8 min on 32 vCPUs (Intel Xeon).", "Our DFT code, r²SCAN DFPT Γ-point phonons, permittivity and Born charges with their ground state (44 atoms, 36 k-points, further k-points of its own for the field's response): 2.4 min on 16 vCPUs (Intel Xeon).", "pydefect, finite-size charge corrections, 34 runs: 2 to 4 s each on 4 vCPUs, summing to 82 s.", "Its runs, timed or not, include those on the perfect crystal, and the semilocal search for the defect's structures."]}}